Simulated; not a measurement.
{"formula": "Cd2ZrSnO6", "space_group": "R3", "property": "spin–orbit splittings at the band edges", "method": {"name": "r²SCAN with spin–orbit coupling", "program": "dft", "known_error": "In our tests on 11 semiconductors with no atom heavier than tellurium, r²SCAN's split-off energies were typically 5% under the measured ones (in Carrier and Wei, arXiv:cond-mat/0403409), while its gaps are usually too narrow, and its spin splittings have had only one test against measurement (Sakano et al., arXiv:1205.3005)."}, "notes": ["The bands, and so the gap, were made self-consistent with spin–orbit coupling, with no atom moved.", "The remaining notes are on the crystal's structure and ground state.", "The gap in r²SCAN is typically 20 to 30% too narrow, by our tests."], "structure": {"cell": {"a": 5.546, "c": 14.287}, "sites": [["Cd", "3a", 0, 0, 0], ["Cd", "3a", 0, 0, 0.4951], ["Zr", "3a", 0, 0, 0.2255], ["Sn", "3a", 0, 0, 0.7234], ["O", "9b", 0.0627, 0.3424, 0.7976], ["O", "9b", 0.0654, 0.7172, 0.2993]], "relaxed_in": "r²SCAN", "starting_structure": "a calculated one from the Alexandria database"}, "values": {"r²SCAN_gap_without_the_coupling_eV": 2.71, "r²SCAN_gap_with_the_coupling_eV": 2.7, "valence_top_at": "Γ", "conduction_bottom_at": "Γ", "valence_spin_splitting_meV": 0, "valence_spin_splitting_coefficient_α_eV_Å": "under 0.05", "conduction_spin_splitting_meV": 0, "conduction_spin_splitting_coefficient_α_eV_Å": "under 0.05"}, "ground_state": {"method": "r²SCAN", "program": "dft", "energy_above_hull_meV_per_atom": 32, "magnetic_order": "none"}, "notes_on_the_results": {"notes": ["Without the coupling, neither edge is a threefold level that lies clear of the other bands, so no split-off energy is given.", "Spins at the valence edge: the band's two branches lie within 1 meV of each other. Near Γ they have no splitting that is linear in k, or one with a coefficient under 0.05 eV Å. The fit gives about 0.025, which is too small to be resolved here.", "Spins at the conduction edge: the band's two branches lie within 1 meV of each other. Near Γ they have no splitting that is linear in k, or one with a coefficient under 0.05 eV Å."]}, "run_times": {"this_property": ["r²SCAN+SOC single point with band energies (10 atoms, 4×4×4 k-mesh, with a search for the band edges over many further k-points): 21 s on 16 vCPUs (Intel Xeon)."]}}